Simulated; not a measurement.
{"formula": "FePd2Pt", "space_group": "P4/mmm", "property": "electric field gradients and quadrupole couplings", "method": {"name": "r²SCAN", "program": "our DFT code", "known_error": "These runs use our DFT code's usual PAW data, as the ground state did."}, "notes": ["The gradients are for atoms at rest. Vzz is the tensor's principal value of largest size. A coupling is the size of eQVzz/h, for the isotope's tabulated quadrupole moment Q (Stone, IAEA, INDC(NDS)-0833, 2021).", "Spin–orbit coupling is left out, which can move the gradients at and beside Pt. In our tests it moved some heavy elements' by next to nothing, and Bi's in Bi₂Se₃ by over half.", "We haven't compared a gradient at Pt with measurement, so the known error doesn't cover it.", "The gradients are those of the magnetic state, whose order, uneven filling of the orbitals or slight distortion can give a site a gradient or an asymmetry that the structure's symmetry forbids. Where it makes a site's atoms differ, the largest is given. An NQR line leaves out the hyperfine field of that order, which would split it.", "The remaining notes are on the crystal's structure and ground state.", "r²SCAN puts the magnetic metals Cr, Fe and Co too low in energy beside many of their compounds, so one that has been made can seem unstable, most of all where that element is among its competing phases.", "r²SCAN can give a metal moments that are too large, or that the real one lacks, and can choose the wrong order."], "caution": "Some of these results are doubtful; see the notes after them.", "structure": {"cell": {"a": 3.849, "c": 3.91}, "sites": [["Fe", "1a", 0, 0, 0], ["Pd", "2e", 0, 0.5, 0.5], ["Pt", "1c", 0.5, 0.5, 0]], "relaxed_in": "r²SCAN", "starting_structure": "a calculated one from the Alexandria database"}, "values": {"sites": {"Fe": {"Vzz_1e21_V_per_m2": 2.19, "asymmetry": 0.0}, "Pd": {"Vzz_1e21_V_per_m2": -2.73, "asymmetry": 0.19, "isotope": "105Pd", "quadrupole_coupling_size_MHz": 43.6, "highest_NQR_line_MHz": 13.0}, "Pt": {"Vzz_1e21_V_per_m2": -5.08, "asymmetry": 0.0, "Vzz_axis": "along c"}}}, "ground_state": {"method": "r²SCAN", "program": "our DFT code", "energy_above_hull_meV_per_atom": 3, "magnetic_order": "ferromagnetic"}, "notes_on_the_results": {"notes": ["By Löwdin's projections in our DFT code, Pt's d orbitals hold 9.08 electrons, and dxy + dx²−y² − (dxz + dyz)/2 − dz² is +0.02, with z along the axis of Vzz. These counts move charge from anions to cations, so they compare only between sites with like neighbours, and to about 0.03 electron. A positive imbalance makes Vzz more positive, but uneven p orbitals, which aren't counted, often outweigh it.", "The gradient at Pd and Pt is what is left of large parts that cancel. In our repeats of gradients over 0.3 × 10²¹ V/m² that passed our other checks, our DFT code's and VASP's sizes differed by over a quarter at 3 of 36 sites of Pd.", "At Fe and Pd, a coarser mesh of k-points may change the gradient by up to a quarter, or by 0.04 × 10²¹ V/m² where it is small."]}, "run_times": {"this_property": ["Our DFT code, r²SCAN single point with electric field gradients (4 atoms, 17,100 k-points, spin-polarised): 91 s on 16 vCPUs (Intel Xeon).", "Our DFT code, r²SCAN single point with electric field gradients on a coarser k-mesh as a check (4 atoms, 6,750 k-points, spin-polarised): 92 s on 4 vCPUs (Intel Xeon).", "Our DFT code, r²SCAN single point (4 atoms, 3,456 k-points, spin-polarised): 92 s on 4 vCPUs (AMD EPYC).", "Together these used 37 vCPU-minutes."]}}